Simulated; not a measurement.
{"formula": "TlFe2Cl8", "space_group": "C2/m", "property": "relaxed structure and formation energy", "method": {"name": "r²SCAN+U+rVV10 (U = 2.5 eV on Fe)", "program": "our DFT code", "known_error": "On oxides and halides with a U in our tests, it missed measured formation enthalpies by 0.03 eV per atom and volumes by 2% on average. Its competing phases and elements may have used any of our builds. Put on one zero, their energies agreed within 0.13 meV per atom in nine of ten, but about one magnetic run in fifty ended in another state."}, "notes": ["A learned potential took the relaxation's first steps, and DFT finished it. No distortion of lower symmetry was looked for, except any that an order of spins or orbitals brings, so the crystal may be unstable against one.", "The values with spin–orbit coupling rest on a further run, with no atom moved and the spins started along c. All the others leave it out. In our tests on six compounds, our DFT code and VASP differed by 0.01 eV per atom on average in the coupling's effect on the formation energy.", "The hull is built from a list of measured and predicted phases of these elements, in the same method. Most of those were relaxed by a learned potential and then loosely by DFT, which in a few left the potential's cell as it was.", "The energies of the metals with a U, and of O₂, F₂ and Cl₂, each have a shift that is fitted to measured formation enthalpies.", "A label such as Cl1 counts that element's sites, in the structure's order.", "The formation energy is relative to hcp Tl, Fe's fitted energy and Cl₂'s fitted energy.", "Our list of phases has no other structure of this formula, so none was compared.", "Its gap is called direct or indirect in the zone of the magnetic cell, which is twice as large as the crystal's primitive cell and folds its bands.", "In our tests on five chlorides and bromides, the gap in r²SCAN with a U was up to 1.5 eV too narrow.", "r²SCAN+U+rVV10 can choose the wrong magnetic order, or give one to a crystal that really has none."], "structure": {"cell": {"a": 12.76, "b": 7.397, "c": 6.576, "beta": 101.14}, "sites": [["Tl", "2a", 0, 0, 0], ["Fe", "4i", 0.1985, 0, 0.6612], ["Cl", "4i", 0.1781, 0, 0.3167], ["Cl", "4i", 0.369, 0, 0.7732], ["Cl", "8j", 0.1108, 0.2295, 0.7713]], "relaxed_in": "r²SCAN+U+rVV10 (U = 2.5 eV on Fe)", "before_relaxation": {"source": "a calculated one from the Alexandria database", "space_group": "C2/m", "cell": {"a": 13.083, "b": 8.889, "c": 6.632, "beta": 99.07}, "sites": [["Tl", "2a", 0, 0, 0], ["Fe", "4i", 0.1961, 0, 0.6533], ["Cl", "4i", 0.1753, 0, 0.3143], ["Cl", "4i", 0.3594, 0, 0.7638], ["Cl", "8j", 0.1136, 0.1923, 0.7734]]}}, "values": {"formation_energy_eV_per_atom": -0.946, "energy_above_hull_meV_per_atom": 87, "band_gap_eV": 0.6, "gap_is_direct": false, "least_direct_gap_eV": 0.64, "density_g_per_cm3": 3.27, "volume_Å3_per_atom": 27.68, "magnetic_order": "antiferromagnetic", "kind_of_order_is_decided_in_this_method": true, "net_moment_μB_per_formula_unit": 0.0, "formation_energy_with_spin_orbit_eV_per_atom": -0.933, "band_gap_with_spin_orbit_eV": 0.6, "dimensions_of_bonding": 1, "is_polar": false, "nearest_neighbours_Å": {"Fe–Cl": 2.16, "Tl–Cl": 2.77}, "neighbours": {"Tl": "6 Cl (2 at 2.77 and 4 at 2.82 Å) [TlCl₆ octahedron, angles 74 to 106°]", "Fe": "4 Cl (1 at 2.16 and 3 at 2.23 Å) [FeCl₄ tetrahedron, angles 99 to 115°]", "Cl1": "1 Fe at 2.23 Å and 1 Tl at 2.77 Å (Fe–Cl–Tl 133°)", "Cl2": "1 Fe at 2.16 Å", "Cl3": "1 Fe at 2.23 Å and 1 Tl at 2.82 Å (Fe–Cl–Tl 93°)"}, "shortest_distances_of_other_pairs_Å": {"Tl–Fe": 3.68}, "lowest_mixture_of_other_formulas": [{"formula": "FeCl3", "space_group": "R-3", "share_of_atoms": 0.545, "formation_energy_eV_per_atom": -1.054, "structure_is_from": "the Materials Project"}, {"formula": "TlFeCl4", "space_group": "Pnna", "share_of_atoms": 0.273, "formation_energy_eV_per_atom": -1.114, "structure_is_by_analogy": true}, {"formula": "TlCl3", "space_group": "C2/m", "share_of_atoms": 0.182, "formation_energy_eV_per_atom": -0.855, "structure_is_from": "the Materials Project"}], "energy_above_that_mixture_meV_per_atom": 87}, "notes_on_the_results": {"notes": ["Through its 6 Cl, Tl shares edges with 2 Fe, and corners with 2 Fe. Through its 4 Cl, Fe shares an edge with 1 Tl, and a corner with 1 Tl.", "The strongest bonds, judged by their lengths, form chains, and the shortest contact between those is Cl–Cl at 3.49 Å.", "Occupations of the d shells' natural orbitals, out of 1 for each spin, with U = 2.5 eV on Fe: Fe, majority 1.00 × 3, 0.99 × 2 and minority 0.26, 0.24, 0.23, 0.17, 0.12."]}, "run_times": {"relaxation_and_ground_state": ["The learned potential PET-OMat, first guess at the structure, which DFT may not use (11 atoms): 9 s on 4 vCPUs (AMD EPYC).", "Our DFT code, r²SCAN+U+rVV10 single point, 3 runs (11 atoms): from 16 s (72 k-points, light settings) to 26 s (48 k-points, spin-polarised) on 4 vCPUs (Intel Xeon), summing to 66 s.", "Our DFT code, r²SCAN+U+rVV10 single point, 20 runs (spin-polarised): from 5 s (11 atoms, 64 k-points, light settings) to 22 s (11 atoms, 80 k-points, light settings) on 16 vCPUs, summing to 3.9 min.", "Our DFT code, r²SCAN+U+rVV10 relaxation, 5 runs (spin-polarised): from 12 s (11 atoms, 72 k-points, 2 steps) to 49 s (22 atoms, 72 k-points, 7 steps) on 16 vCPUs, summing to 1.8 min.", "Our DFT code, r²SCAN+U+rVV10 single point with band energies, 3 runs (22 atoms, spin-polarised): from 13 s (24 k-points, bands at 11 k-points) to 45 s (72 k-points, bands at 65 k-points) on 16 vCPUs, summing to 1.7 min.", "Our DFT code, r²SCAN+U+rVV10+SOC single point with band energies (22 atoms, 24 k-points, bands at 11 k-points): 73 s on 16 vCPUs (Intel Xeon).", "Together these used 2.4 vCPU-hours."]}}